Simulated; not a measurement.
{"film": "amorphous In–Ga–Zn oxide (In:Ga:Zn = 4:2:3)", "defect": "one added H", "method": "Plane-wave PAW DFT in VASP 6.6.1, with the potentials In_d, Ga_d_GW, Zn, O and H, at 450 eV, in a periodic amorphous cell of about 72 metal atoms, made self-consistent at the one k-point (¼, ¼, ¼). Each run begins with a rough one in PBEsol, which in a charged cell gives a BRMIX warning, as it starts from neutral atoms. Every run is a single point at a structure that r²SCAN relaxed in our DFT code, in a cell that a learned potential had quenched. A defect's structure is a minimum from a search about one site. It needn't be the lowest there, nor its charge the stable one. The cell has one defect for about 100 O, and a uniform background cancels any charge. Its O are matched to the perfect film's by the least movement, which also names any vacant site, and a distance from the defect is from the nearest of that site and its H. r²SCAN and LAK are meta-GGAs, and HSE06 is a screened hybrid. A shift is a core electron's binding energy, as XPS sees it, less its element's mean in the perfect cell. An initial-state shift has no hole, and is that of the depth of r²SCAN's 1s level, for the metals too. A shift with the hole comes from the cost in total energy of taking an electron from one atom's O 1s, In 3d, Ga 2p or Zn 2p shell and out of the cell, while the valence electrons relax, without spin, and the atoms and the other core electrons are held. That cost less the 1s level's depth is set against its mean over eight O, or two atoms of that metal, drawn at random from the perfect cell, and the difference is added to the initial-state shift. A defect's cell is aligned with the perfect one on the levels of the half of the atoms that lie furthest from the defect. The atoms described are any hydroxyl's O, the nearest metal to any H on metal and, where electrons are trapped, the nearby metal or pair of metals whose spheres gain most s electrons in r²SCAN. Beside an H, those must also match the metals that hold the electrons in our DFT code. If that leaves no O or no metal, the most changed one is added, which is that within 4 Å whose 1s level the defect moves most, up or down. In, Ga and Zn count as bonded to O within 2.65, 2.35 and 2.5 Å, and to H within 2.45, 2.2 and 2.25, and H to O within 1.3.", "film's_making": "The film is modelled by 6 cubic, periodic and stoichiometric cells of 168 atoms, with no surface and no hydrogen of their own. A learned potential cooled each from a melt, at 10 K/ps from 1,900 to 700 K, at no pressure. 2 more of this film's cells were dropped for beginning to crystallise. r²SCAN relaxed the cells to zero pressure, though a cube keeps a shear stress of about 1 GPa, and aged them: it put a vacancy (neutral, and +2) or a proton at each O, or a hydride beside each metal atom, relaxed, undid that and relaxed again, and kept any form that was over 0.04 eV lower with no O–O or metal–metal bond. A wider search can still find lower ones. A sputtered or ALD film isn't made so, and its structure may differ.", "known_errors": "An initial-state shift can have the wrong sign beside a defect: in our first 450 or so defects, r²SCAN's hole added 0.4 to 1.0 eV at a hydroxyl, and took 0.3 to 1.0 eV from a metal with trapped electrons, 0.2 ± 0.1 from a hydride's metal and 0.1 ± 0.2 from an O beside a vacancy. Beside a charged defect that was alone, with no free carriers, the shifts would be roughly 0.2 eV higher for each positive charge and lower for each negative one, which can be 100% of them, and that isn't added. The few drawn atoms leave the zero of the shifts with a hole unsure by about 0.04 eV, or 8% of a shift of 0.5 eV. In five defects' cells, a cutoff of 600 eV or four k-points moved r²SCAN's shifts by at most 0.01 eV, or 2% of their mean size. Between gases, such shifts were within about 5% of those of PySCF with all electrons, though each metal had only two or three gases. No larger cell was tried, and no second code has repeated a film.", "lab_check": "Against hydroxyls' measured O 1s shifts in eight crystalline hydroxides and oxyhydroxides, r²SCAN's were 14% (0.16 eV) off on average, mostly too small, which passes our bar of 25%. LAK's and HSE06's were 12% off. In amorphous InGaZnO₄, ZnGa₂O₄ and ZnAl₂O₄, seven separations of O 1s from a metal's line, less the same in that metal's own oxide, were 92% (0.23 eV) off in r²SCAN, which misses that bar, though the sources themselves scatter by 0.1 to 0.3 eV. The shifts of metal–metal bonds in GaSe and InSe had the right sign and were 33% too small, but are too few for a test. No shift at a vacancy or a hydride was checked.", "series": "XPS shifts: added H atoms in amorphous In–Ga–Zn oxide (In:Ga:Zn = 4:2:3)", "cell": {"name": "cell 5, site 95", "atoms_with_no_defect": "In32 Ga16 Zn24 O96", "side_Å": 12.91, "film's_density_g/cm³": 6.04}, "charge": "−1", "hydrogen_is": "H on metal", "atoms_within_4_Å_of_the_defect_or_described_below,_by_their_numbers_in_this_cell,_xyz_in_Å": "H 168: 0.00 0.00 0.00; In 17: -0.20 1.77 0.41; In 22: 0.27 -1.96 -0.83; Zn 50: 0.13 -1.14 2.19; O 133: -1.69 -1.33 -1.24; O 155: 0.45 0.80 2.32; O 113: 1.46 -1.88 0.84; Ga 45: -2.51 -0.39 0.05; O 79: 1.84 -0.68 -1.73; O 122: -2.27 1.38 -0.23; O 107: -1.86 -1.08 1.63; O 74: 0.58 2.24 -1.50; Zn 60: 3.03 -0.89 0.00; O 95: 3.19 1.05 0.41; In 28: 2.57 1.52 -1.73; In 10: 2.51 0.89 2.47; O 132: 1.20 3.26 1.19; O 102: -0.67 -3.64 0.25; In 5: -0.29 1.75 -3.32; O 146: 0.03 -2.56 -2.93", "about_this_form": ["This form came from a search for H on metal, which usually isn't the lowest at this charge: in r²SCAN a hydroxyl beside a metal–metal bond is often lower."], "atoms": [{"line": "O 1s of atom 132", "is": "the most changed O within 4 Å", "neighbours_(and_how_many_O_each_metal_has)": "Ga at 1.82 Å (4 O), Ga at 1.93 Å (5 O), In at 2.19 Å (5 O)", "from_the_defect_Å": 3.68, "in_the_perfect_film": "Ga at 1.84 Å (4 O), Ga at 1.98 Å (5 O), In at 2.23 Å (5 O), In at 2.43 Å (6 O)", "moved_from_there_Å": 0.07, "initial-state_shift_in_r²SCAN_eV": -0.31, "of_which_the_change_from_the_perfect_film_eV": -0.43, "shift_with_the_hole_eV": {"r²SCAN": -0.18, "LAK": -0.17, "HSE06": -0.19}}, {"line": "In 3d of atom 17", "is": "the nearest metal to an H on metal", "neighbours": "O at 2.12, 2.19, 2.21, 2.24 and 2.30 Å; H at 1.83 Å; nearest metal Ga at 3.14 Å", "from_the_defect_Å": 1.83, "in_the_perfect_film": "O at 2.04, 2.07, 2.11, 2.19 and 2.23 Å; nearest metal Ga at 3.09 Å", "moved_from_there_Å": 0.2, "initial-state_shift_in_r²SCAN_eV": -0.07, "of_which_the_change_from_the_perfect_film_eV": -0.19, "shift_with_the_hole_eV": {"r²SCAN": -0.26, "LAK": -0.28, "HSE06": -0.29}}], "other_atoms_within_4_Å": {"columns": "the atom (and its neighbours), its distance from the defect in Å, its initial-state shift in r²SCAN, and the change in that from the perfect film, in eV", "rows": ["In 22 (5 O and 1 H, was 5 O) 2.14 -0.06 0.01", "Zn 50 (4 O, was 5 O) 2.47 0.14 0.21", "O 133 (In2Ga) 2.48 -0.24 -0.15", "O 155 (In2GaZn, was In2Zn) 2.49 -0.15 -0.01", "O 113 (In2Zn2) 2.53 -0.44 0.09", "Ga 45 (4 O) 2.54 0.13 -0.09", "O 79 (In3Zn) 2.62 -0.55 0.00", "O 122 (InGaZn) 2.67 -0.15 -0.30", "O 107 (InGaZn2) 2.70 0.18 -0.06", "O 74 (In3) 2.76 -0.47 -0.31", "Zn 60 (5 O) 3.16 -0.64 0.23", "O 95 (In2Zn2) 3.38 0.12 -0.05", "In 28 (6 O) 3.45 -0.17 -0.04", "In 10 (5 O, was 6 O) 3.64 0.11 0.04", "O 102 (In3Zn) 3.71 -0.26 -0.05", "In 5 (5 O) 3.76 -0.26 -0.11", "O 146 (In3Ga) 3.89 0.30 0.03"]}, "initial-state_shifts_in_r²SCAN_of_the_cell's_96_O": {"mean_change_from_the_perfect_film_of_the_11_within_4_Å_eV": -0.11, "greatest_eV": {"here": 1.27, "at_the_same_sites_in_the_perfect_film": 1.41}, "number_over_+0.8_eV": {"here": 1, "at_the_same_sites_in_the_perfect_film": 3}}, "rough_addition_to_the_shifts_beside_the_defect_if_it_were_alone,_with_no_background_or_free_carriers,_as_a_point_charge_in_the_film's_calculated_static_permittivity_eV": -0.2, "mean_seconds_for_one_hole_on_16_vCPUs,_with_the_last_two_starting_from_r²SCAN's_orbitals": {"the start in PBEsol": 304, "r²SCAN": 644, "LAK": 886, "HSE06": 3698}, "run_times": ["r²SCAN ground state, with core levels and field gradients, in VASP, 2 runs (168 to 169 atoms): 657 to 715 s each on 16 vCPUs (AMD EPYC).", "single points with a core hole in r²SCAN, then LAK, then HSE06, in VASP, 2 runs (169 atoms): 5,164 to 5,905 s each on 16 vCPUs (AMD EPYC, Intel Xeon).", "LAK ground state, with core levels and field gradients, in VASP (169 atoms): 1,014 s on 16 vCPUs (AMD EPYC).", "HSE06 ground state, with core levels and field gradients, in VASP (169 atoms): 3,109 s on 16 vCPUs (Intel Xeon)."]}